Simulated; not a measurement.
{"material": "amorphous As₄₄S₂₉Se₂₇", "family": "infrared chalcogenide glasses", "design": {"base": "As", "second": "Se", "second_percent": 27, "third": "S", "third_percent": 29, "fourth": null, "fourth_percent": 0}, "nominal_atomic_percent": {"As": 44.0, "S": 29.0, "Se": 27.0}, "method": "One cell of this glass, which learned potentials quenched from the melt and DFT then relaxed. One cell's values scatter about the glass's. The melts were cooled under a load, which was chosen to bring six trial glasses near their measured densities. So fast a quench leaves more disorder than a real glass has, and the composition may really crystallise or unmix. VASP then calculated the cells in r²SCAN+rVV10 at one k-point, without spin. A cell counts as relaxed if no force is over 0.15 eV/Å. A learned potential proposes how the ions follow a strain or a field, and directions in which it slides are pinned. That can leave one cell's modulus a fifth too high. The moduli are Voigt's averages, an upper bound. Neighbours are counted within 0.4 Å of the sum of their covalent radii but not across four-membered rings, and their means are over the atoms. The mean bond length averages each kind of bond's median. The formation energy is from the elements' crystals and molecules, whose runs had their own cutoff and k-meshes, with no correction. The electrons' responses are plain r²SCAN's. The spectrum is of independent electrons on a finer mesh, with the empty bands raised by HSE06's shift. Tauc's line is fitted where α is 100,000 to 400,000 per cm. The index is at 1550 nm, from that spectrum alone. The index leaves out the defects' absorption, below the Tauc gap or under 0.25 eV in r²SCAN. A nearly gapless cell's index can be a fifth from the others'.", "check_against_measurements": {"summary": "Against measurements on chalcogenide films and glasses, this method's mean error, and its root-mean-square error in a change, were: density 3% low and 4% (32 cases, and 1 with no value); Young's modulus 14% low and 20% (32 cases); index 7% high and 11% (18 cases); dielectric constant κ 4% high and 24% (8 cases, and 2 with no value); Tauc gap 22% low and 29% (27 cases). Over amorphous materials of all sorts, they were 1% high and 2% for 50 bond lengths, and 1% high and 13% for 53 coordination numbers. Between like materials the Tauc gap did no better than predicting no change. There were too few cases to judge dielectric constant κ. No formation energy or thermal conductivity was compared.", "properties": {"density": {"bar": "met", "least_change_taken_as_resolved": "10%"}, "Young's modulus": {"bar": "missed, with an error in a change of 20%, against a bar of 13% and 44% for predicting no change", "least_change_taken_as_resolved": "22%"}, "refractive index": {"bar": "missed, with an error in a change of 11%, against a bar of 3.5% and 22% for predicting no change", "least_change_taken_as_resolved": "13%"}, "mean bond length": {"bar": "missed, with an error in a change of 2.7% among films, against a bar of 2% and 22% for predicting no change", "least_change_taken_as_resolved": "4%"}, "mean coordination number": {"bar": "missed, with an error in a change of 13% (15% among films), against a bar of 10% and 69% for predicting no change", "least_change_taken_as_resolved": "17%"}}, "failed": {"Tauc gap, between like materials": "an error in a change of 29%, against a bar of 9% and 24% for predicting no change"}}, "atoms_in_the_cell": {"As": 44, "S": 29, "Se": 27}, "density_g_per_cm3": 3.665, "youngs_modulus_gpa": 14.519, "mean_coordination": 2.44, "mean_bond_length_angstrom": 2.355, "formation_energy_ev_per_atom": -0.038, "static_dielectric_constant": 8.883, "refractive_index": 2.614, "tauc_gap_ev": 1.6, "bulk_modulus_gpa": 11.722, "shear_modulus_gpa": 5.612, "electronic_dielectric_constant": 6.593, "hse06_gap_between_levels_at_gamma_ev": 1.299, "failures": [], "structure_from_the_learned_potential": {"cubic_cell_side_angstrom": 14.236, "positions_angstrom": {"As": [[1.305, 8.358, 8.011], [1.492, 5.427, 4.572], [9.044, 8.82, 6.886], [6.895, 1.224, 9.149], [2.327, 3.735, 1.666], [7.47, 13.491, 0.04], [5.652, 6.974, 7.216], [12.658, 3.679, 2.661], [10.107, 11.042, 13.532], [0.242, 13.367, 14.227], [6.533, 13.859, 2.344], [0.002, 4.189, 0.714], [8.572, 0.748, 7.224], [3.425, 9.254, 5.322], [3.919, 13.583, 9.769], [13.616, 11.102, 11.316], [13.361, 6.421, 14.162], [14.207, 5.099, 7.399], [3.69, 13.601, 0.491], [2.81, 2.226, 10.711], [5.234, 8.64, 2.117], [8.879, 8.766, 3.452], [1.177, 2.921, 4.757], [9.022, 8.968, 0.151], [2.042, 0.326, 3.425], [7.193, 9.755, 11.656], [7.78, 13.293, 5.407], [5.422, 5.104, 0.769], [3.544, 4.982, 8.541], [13.765, 13.041, 3.524], [0.999, 8.929, 0.062], [12.023, 1.602, 12.894], [11.803, 5.05, 9.49], [8.201, 5.847, 12.951], [8.809, 7.588, 9.958], [4.082, 10.129, 13.324], [0.422, 13.342, 11.736], [9.397, 5.083, 3.506], [10.71, 12.485, 3.663], [7.833, 2.309, 12.671], [1.633, 10.743, 8.687], [12.564, 9.739, 7.216], [6.502, 2.922, 3.523], [11.445, 2.179, 7.644]], "S": [[7.178, 9.169, 9.476], [5.584, 10.44, 0.77], [4.599, 7.223, 0.459], [10.82, 3.026, 9.643], [8.008, 6.754, 2.85], [1.952, 0.738, 0.081], [2.116, 5.839, 2.453], [13.835, 7.912, 1.538], [4.205, 7.137, 5.446], [1.122, 13.319, 5.097], [4.358, 7.025, 9.082], [14.073, 4.614, 9.615], [11.925, 5.089, 7.212], [9.512, 11.888, 5.536], [8.291, 3.568, 2.262], [3.304, 12.879, 2.64], [12.611, 0.314, 0.388], [0.6, 2.96, 6.935], [4.081, 4.129, 10.547], [1.366, 10.124, 10.867], [8.886, 12.048, 0.977], [8.916, 1.011, 14.167], [10.481, 9.044, 1.895], [7.429, 6.008, 10.808], [3.56, 4.131, 14.066], [13.403, 8.204, 8.644], [2.711, 11.894, 13.546], [5.667, 1.656, 1.839], [8.952, 6.753, 7.858]], "Se": [[13.312, 10.202, 13.531], [3.011, 9.226, 2.949], [13.339, 5.445, 4.203], [8.947, 11.379, 11.493], [10.515, 8.1, 5.102], [12.746, 0.329, 11.01], [4.948, 4.706, 3.113], [4.607, 0.816, 11.565], [12.624, 11.027, 4.162], [1.032, 7.014, 12.831], [11.975, 0.215, 4.332], [10.128, 7.311, 13.02], [3.326, 1.798, 4.907], [9.466, 2.721, 6.265], [11.037, 5.175, 1.692], [8.511, 0.386, 3.546], [5.534, 4.565, 7.154], [13.788, 11.698, 8.017], [8.442, 0.747, 10.898], [1.055, 8.846, 5.643], [10.506, 10.029, 8.427], [9.635, 3.926, 12.708], [5.328, 11.252, 11.603], [13.895, 3.191, 12.815], [6.109, 13.24, 8.71], [10.548, 14.132, 8.138], [3.016, 1.204, 8.515]]}}, "structure_relaxed_by_dft": {"cubic_cell_side_angstrom": 14.229, "positions_angstrom": {"As": [[1.573, 8.182, 8.027], [1.685, 5.445, 4.32], [9.21, 8.96, 7.177], [6.923, 1.454, 9.139], [1.702, 3.511, 1.477], [7.57, 13.6, 0.038], [5.952, 7.108, 7.048], [12.55, 4.048, 3.234], [10.241, 11.162, 13.728], [14.226, 13.154, 14.033], [6.574, 13.935, 2.346], [13.555, 3.501, 0.698], [8.592, 1.011, 7.235], [3.472, 9.064, 5.085], [3.97, 13.747, 9.755], [13.857, 10.863, 11.03], [13.03, 5.61, 13.704], [0.119, 5.131, 7.286], [3.488, 13.324, 0.477], [2.927, 2.529, 10.728], [4.94, 8.137, 1.857], [8.818, 8.884, 3.73], [1.196, 2.985, 4.534], [9.044, 9.132, 0.346], [2.049, 0.313, 3.4], [7.271, 10.114, 11.847], [7.623, 13.577, 5.477], [4.912, 4.784, 0.345], [3.952, 5.067, 8.498], [13.699, 13.047, 3.646], [0.714, 8.256, 13.948], [11.996, 1.473, 12.42], [12.189, 5.043, 9.702], [8.288, 5.974, 13.243], [8.798, 7.827, 10.282], [4.076, 10.054, 13.244], [0.393, 13.207, 11.565], [9.131, 5.165, 3.597], [10.583, 12.503, 3.932], [7.874, 2.527, 12.716], [2.048, 10.581, 8.63], [12.847, 9.628, 7.332], [6.365, 3.082, 3.283], [11.543, 2.352, 7.746]], "S": [[7.246, 9.462, 9.682], [5.519, 10.069, 0.767], [4.303, 6.999, 0.012], [10.935, 3.138, 9.764], [7.843, 6.971, 3.016], [1.74, 0.456, 0.052], [1.772, 5.666, 2.09], [13.307, 7.385, 0.976], [4.349, 7.003, 5.391], [1.076, 13.452, 5.16], [4.733, 7.155, 8.976], [0.096, 4.329, 9.521], [12.072, 5.239, 7.396], [9.249, 12.107, 5.826], [8.154, 3.801, 2.08], [3.362, 12.852, 2.74], [12.413, 0.178, 0.041], [0.644, 3.016, 6.726], [4.472, 4.233, 10.514], [1.734, 10.051, 10.843], [8.993, 12.261, 1.097], [8.952, 1.156, 14.155], [10.419, 9.231, 2.151], [7.41, 6.279, 11.141], [3.043, 3.744, 13.847], [13.712, 8.164, 8.81], [2.46, 11.442, 13.957], [5.596, 1.659, 1.7], [9.09, 6.938, 8.217]], "Se": [[13.242, 9.798, 13.105], [2.768, 8.804, 2.785], [13.534, 5.814, 4.566], [9.098, 11.67, 11.693], [10.478, 8.101, 5.302], [12.52, 14.032, 10.776], [4.718, 4.747, 2.74], [4.489, 0.903, 11.663], [12.523, 11.107, 4.467], [0.763, 6.342, 12.495], [11.859, 0.287, 4.272], [10.193, 7.443, 13.298], [3.326, 1.873, 4.763], [9.581, 3.002, 6.41], [11.032, 5.578, 2.216], [8.476, 0.581, 3.573], [5.995, 4.697, 7.155], [0.013, 11.596, 7.967], [8.49, 1.054, 10.881], [1.137, 8.637, 5.671], [10.848, 10.143, 8.561], [9.735, 4.072, 12.855], [5.373, 11.584, 11.873], [13.896, 2.927, 12.351], [6.213, 13.414, 8.796], [10.529, 0.059, 8.108], [3.057, 1.403, 8.562]]}}, "run_times": ["melt and quench on a learned NEP in LAMMPS, and an anneal on PET-MAD-S 1.6, 6 runs (100 atoms): 1,278 to 1,397 s each on 4 vCPUs (AMD EPYC).", "r²SCAN+rVV10 relaxation in VASP, 6 runs (100 atoms): 440 to 1,871 s each on 16 vCPUs (AMD EPYC).", "r²SCAN response to a field in VASP, 4 runs (100 atoms): 2,127 to 4,298 s each on 16 vCPUs (AMD EPYC).", "r²SCAN+rVV10 force constants in VASP, 4 runs (100 atoms): 480 to 1,242 s each on 16 vCPUs (AMD EPYC).", "r²SCAN+rVV10 elastic constants in VASP, 6 runs (100 atoms): 810 to 1,614 s each on 16 vCPUs (AMD EPYC, Intel Xeon).", "HSE06 levels in VASP, 4 runs (100 atoms): 193 to 227 s each on 16 vCPUs (AMD EPYC).", "r²SCAN optical spectrum in VASP, 4 runs (100 atoms): 575 to 827 s each on 16 vCPUs (AMD EPYC)."]}